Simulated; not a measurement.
{"formula": "TlAg2RuCl8", "space_group": "P2/m", "property": "Mössbauer parameters", "of": {"nucleus": "99Ru"}, "method": {"name": "r²SCAN+rVV10", "program": "dft", "known_error": "In our tests its isomer shifts missed 11 measured ones by 0.06 mm/s on average, of a range of 1.9."}, "notes": ["The parameters are for atoms at rest. Velocities are for the γ ray of 89.4 keV. The coupling is eQVzz, for the excited level's tabulated quadrupole moment Q of +231 mb (Stone, IAEA, INDC(NDS)-0833, 2021).", "The hyperfine field rests on the calculated magnetic order, leaves out its orbital and dipolar parts, which can be as large, and isn't given as a value. In our tests on two oxides, with parallel spins, it was 0.9 and 2.9 times the measured one.", "The isomer shift is against Ru metal, from the density at the nucleus by a straight line that is fitted to the measured shifts of 11 sites. Four of those are complex ions, which we calculated in salts of our own choice. We haven't compared this nucleus's calculated couplings with measured ones.", "Spin–orbit coupling is left out, which can move the gradients at and beside Tl. In our tests it moved some heavy elements' by next to nothing, and Bi's in Bi₂Se₃ by over half.", "The gradients are those of the magnetic state, whose order, uneven filling of the orbitals or slight distortion can give a site a gradient or an asymmetry that the structure's symmetry forbids.", "The gradient at Ru depends on how its open d shell is filled, which spin–orbit coupling, left out here, can change. In our tests on four salts of Fe with nearly degenerate d orbitals, the splittings were mostly 1.6 to 3 times too large.", "The remaining notes are on the crystal's structure and ground state.", "Without a U, the gap in r²SCAN+rVV10 of a compound with moments on an open d shell can be several times too narrow.", "The magnetic orders were compared without spin–orbit coupling, which is strong on Ru, and can change which is lowest.", "r²SCAN+rVV10 can choose the wrong magnetic order, or give one to a crystal that really has none."], "caution": "The crystal's structure or ground state is in some doubt; see the notes after the results.", "values": {"sites": {"Ru": {"isomer_shift_mm_per_s": -0.61, "quadrupole_coupling_mm_per_s": -1.19, "Vzz_1e21_V_per_m2": -15.3, "asymmetry": 0.72, "Vzz_axis": "along b", "contact_hyperfine_field_T": null}}}, "structure": {"cell": {"a": 5.897, "b": 7.727, "c": 6.211, "beta": 92.32}, "sites": [["Tl", "1a", 0, 0, 0], ["Ag", "2l", 0.5, 0.2629, 0.5], ["Ru", "1b", 0, 0.5, 0], ["Cl", "2m", 0.261, 0, 0.3414], ["Cl", "2n", 0.2303, 0.5, 0.3184], ["Cl", "4o", 0.2257, 0.2792, 0.8563]], "relaxed_in": "r²SCAN+rVV10", "starting_structure": "a calculated one from the Alexandria database"}, "ground_state": {"method": "r²SCAN+rVV10", "program": "dft", "energy_above_hull_meV_per_atom": 23, "magnetic_order": "antiferromagnetic"}, "notes_on_the_results": {"notes": ["At Ru the calculation gives a contact hyperfine field of size 18.5 T.", "By Löwdin's projections, Ru's d orbitals hold 6.78 electrons, and dxy + dx²−y² − (dxz + dyz)/2 − dz² is −0.47, with z along the axis of Vzz. These counts move charge from anions to cations, so they compare only between sites with like neighbours, and to about 0.03 electron. A positive imbalance makes Vzz more positive, but uneven p orbitals, which aren't counted, often outweigh it.", "The remaining notes are on the crystal's structure and ground state.", "The crystal's strongest bonds, judged by their lengths, formed layers before its relaxation, and now form a three-dimensional network."]}, "run_times": {"this_property": ["r²SCAN+rVV10 single point with electric field gradients (24 atoms, 90 k-points, spin-polarised): 64 s on 16 vCPUs (Intel Xeon).", "r²SCAN+rVV10 single point (24 atoms, 90 k-points, spin-polarised): 87 s on 16 vCPUs (Intel Xeon).", "Together these used 40 vCPU-minutes."]}}